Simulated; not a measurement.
{"formula": "PbLaInCl6", "space_group": "P-31c", "property": "refractive index and optical absorption", "method": {"name": "r²SCAN+rVV10 by independent particles, moved to HSE06's gap, without excitons, local fields, phonons or spin–orbit coupling", "program": "dft", "known_error": "In our tests on 54 crystals with direct gaps over 1.2 eV, it missed the refractive index measured below the gap by 3% on average, while Abbe numbers were about a quarter too high, and absorption near the edge was often only half the measured."}, "notes": ["If p, d or f levels of Pb form a band edge, spin–orbit coupling mixes them, which can brighten a weak or forbidden transition, though not one that parity forbids, and can shrink the spread between polarisations. r²SCAN+rVV10 misplaces the f levels of La, so the transitions from or to them are unreliable.", "The onsets share the error of HSE06's gap. In our tests on ten halides of Tl or Pb, HSE06 without spin–orbit coupling missed the measured gap by 0.3 eV on average, either way.", "In our tests on five halides of Tl or Pb, HSE06's gap with the coupling was 0.4 to 1.0 eV narrower than the measured one.", "The remaining notes are on the crystal's structure and ground state.", "Without spin–orbit coupling, the gap in r²SCAN+rVV10 of a halide of Tl or Pb is typically about 10% too narrow.", "With spin–orbit coupling a gap in r²SCAN+rVV10 is usually too narrow, so it needn't be nearer the real one than the gap without."], "caution": "Some of these results are doubtful; see the notes after them.", "values": {"refractive_index_at_long_wavelengths": 1.88, "electronic_permittivity": 3.52, "refractive_index_at_589_nm": 1.93, "refractive_index_at_589_nm_by_polarisation": {"across c": 1.95, "along c": 1.89}, "birefringence_at_long_wavelengths": 0.053, "birefringence_at_589_nm": 0.056, "abbe_number": 22, "onset_of_direct_absorption_at_1_per_μm_eV": 4.38, "onset_above_band_gap_eV": 0.06, "onset_of_direct_absorption_at_10_per_μm_eV": 4.61, "direct_absorption_at_589_nm_per_μm": 0, "efficiency_of_an_ideal_solar_cell_0.5_μm_thick_by_direct_absorption_percent": 0.0}, "structure": {"cell": {"a": 7.476, "c": 12.493}, "sites": [["Pb", "2c", "1/3", "2/3", 0.25], ["La", "2d", "2/3", "1/3", 0.25], ["In", "2b", 0, 0, 0], ["Cl", "12i", 0.0092, 0.3676, 0.6268]], "relaxed_in": "r²SCAN+rVV10", "starting_structure": "a calculated one from the Alexandria database"}, "ground_state": {"method": "r²SCAN+rVV10", "program": "dft", "energy_above_hull_meV_per_atom": 107, "magnetic_order": "none"}, "notes_on_the_results": {"notes": ["Every transition is moved up by 0.85 eV, which makes the least direct gap 4.32 eV, as in HSE06. That is also its band gap.", "The transition across r²SCAN+rVV10's least direct gap, at Γ, is weak: its Kane energy 2|p|²/m is 0.22 eV, as a mean over polarisations (0.00 across c and 0.66 along c). The first transition at that point whose mean Kane energy is 1 eV or more lies 0.68 eV higher.", "Some polarisation reaches 1 per μm at 4.33 eV, and at 4.49 eV all of them do, a spread of 0.17 eV. By axis, it is first reached at 4.49 eV across c and 4.33 eV along c.", "Up to 11 eV, the mean ε₂, smoothed by 0.1 eV, has peaks of 4.0 at 5.1 eV, 4.9 at 6.2 eV, 7.0 at 7.2 eV and 3.7 at 10.0 eV.", "Spin–orbit coupling, which is left out, narrows the least direct gap by 0.72 eV, and may move the onsets by as much."]}, "run_times": {"this_property": ["HSE06 single point with band energies (18 atoms, 12 k-points, bands at 3 k-points): 63 s on 16 vCPUs (Intel Xeon).", "r²SCAN+rVV10 single point with independent-particle optics (18 atoms, 48 k-points, 208 bands, k·p interpolation between the k-points): 2.5 min on 4 vCPUs (Intel Xeon).", "r²SCAN+rVV10 single point with independent-particle optics (18 atoms, 48 k-points, 1 k-point for the optics, 66 empty bands): 79 s on 4 vCPUs (Intel Xeon).", "Together these used 32 vCPU-minutes."]}}